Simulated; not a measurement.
{"formula": "Pd6Ag5Ga", "space_group": "Immm", "property": "Bader charges", "method": {"name": "r²SCAN, with Bader's analysis of the density", "program": "our DFT code", "known_error": "In our tests on over 100 crystals, our DFT code's and VASP's mean charges of an element differed by 0.01 e in the median, and by about 0.3 e at most, in perchlorates, where our DFT code's match a calculation with all the electrons."}, "notes": ["A Bader charge is not an oxidation state: in a salt it's usually smaller, and in an alloy it also counts how the atoms share the space.", "Our own script averages the atoms' charges, and gives any maximum of the density on a bond between two like atoms of a non-metal or metalloid to those atoms.", "Electrons between the atoms, as in an electride, count as an atom's unless the density has a maximum there."], "structure": {"cell": {"a": 4.367, "b": 6.731, "c": 12.912}, "sites": [["Pd", "4g", 0, 0.2835, 0], ["Pd", "8l", 0, 0.2296, 0.3433], ["Ag", "2b", 0, 0.5, 0.5], ["Ag", "4i", 0, 0, 0.1595], ["Ag", "4j", 0.5, 0, 0.3152], ["Ga", "2c", 0.5, 0.5, 0]], "relaxed_in": "r²SCAN", "starting_structure": "a calculated one from the Alexandria database"}, "values": {"mean_charges_e": {"Pd": -0.2, "Ag": 0.1, "Ga": 0.69}, "mean_basin_volumes_Å3": {"Pd": 16.5, "Ag": 15.8, "Ga": 11.5}}, "ground_state": {"method": "r²SCAN", "program": "our DFT code", "energy_above_hull_meV_per_atom": 6, "magnetic_order": "none"}, "run_times": {"this_property": ["Our DFT code, r²SCAN single point with Bader charges (12 atoms, 480 k-points): 21 s on 16 vCPUs (AMD EPYC)."]}}